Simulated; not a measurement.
{"formula": "La2Si2O7", "space_group": "P-1", "property": "elastic stiffness", "method": {"name": "r²SCAN, from the stresses under strains of about 1% with the atoms relaxed, at 0 K", "program": "dft", "known_error": "In our tests of r²SCAN on semiconductors and insulators without moments, the bulk modulus was typically 6% from the measured one (167 crystals), and the shear modulus 4%, mostly too high (57)."}, "notes": ["The constants are the independent ones, in Voigt's notation, with x along a and y in the plane of a and b.", "The first three moduli are a polycrystal's, as Hill's means of Reuss's and Voigt's bounds, and they give the sound speeds and the Debye temperature. The hydrostatic bulk modulus is a single crystal's, in the limit of zero pressure. The minimum conductivity is Cahill's estimate of what vibrations alone would carry in the same solid fully disordered, at high temperature, and isn't the crystal's.", "An elastically stable crystal can still have unstable vibrations.", "The remaining notes are on the crystal's structure and ground state.", "The gap in r²SCAN is typically 20 to 30% too narrow, by our tests."], "structure": {"cell": {"a": 6.821, "b": 6.875, "c": 12.517, "alpha": 82.84, "beta": 88.3, "gamma": 88.88}, "sites": [["La", "2i", 0.0809, 0.3337, 0.1558], ["La", "2i", 0.2377, 0.7152, 0.3518], ["La", "2i", 0.3226, 0.2631, 0.8615], ["La", "2i", 0.3693, 0.8672, 0.6394], ["Si", "2i", 0.1625, 0.8141, 0.0885], ["Si", "2i", 0.1634, 0.1942, 0.4118], ["Si", "2i", 0.2268, 0.3956, 0.6068], ["Si", "2i", 0.4301, 0.7844, 0.8962], ["O", "2i", 0.0037, 0.3266, 0.9517], ["O", "2i", 0.0183, 0.8663, 0.6546], ["O", "2i", 0.0608, 0.9815, 0.15], ["O", "2i", 0.0766, 0.4155, 0.7086], ["O", "2i", 0.0926, 0.2833, 0.5242], ["O", "2i", 0.2937, 0.6384, 0.8385], ["O", "2i", 0.2974, 0.3521, 0.3363], ["O", "2i", 0.2995, 0.9035, 0.9827], ["O", "2i", 0.3035, 0.5971, 0.5423], ["O", "2i", 0.3086, 0.6699, 0.1656], ["O", "2i", 0.3072, 0.0053, 0.447], ["O", "2i", 0.3804, 0.3151, 0.045], ["O", "2i", 0.4026, 0.2505, 0.6531], ["O", "2i", 0.4885, 0.9622, 0.804]], "relaxed_in": "r²SCAN", "starting_structure": "a measured one from the Crystallography Open Database"}, "values": {"bulk_modulus_GPa": 89.0, "shear_modulus_GPa": 45.6, "young_modulus_GPa": 117, "poisson_ratio": 0.28, "elastically_stable": true, "elastic_constants_GPa": {"C11": 199, "C12": 43.3, "C13": 56.3, "C22": 177, "C23": 53.7, "C33": 196, "C44": 45.2, "C55": 39.0, "C66": 28.1, "C14": 17.8, "C15": 6.9, "C16": -0.4, "C24": 21.2, "C25": 14.9, "C26": 2.0, "C34": 26.5, "C35": 21.3, "C36": -3.4, "C45": 0.0, "C46": 6.1, "C56": 4.4}, "density_g_per_cm3": 5.09, "hydrostatic_bulk_modulus_GPa": 80.3, "bulk_modulus_bounds_GPa": [80.3, 97.7], "shear_modulus_bounds_GPa": [40.8, 50.4], "universal_anisotropy_index": 1.4, "bulk_over_shear_modulus": 1.95, "young_moduli_along_x_y_z_GPa": [177, 152, 153], "linear_compressibilities_along_x_y_z_per_TPa": [3.55, 4.65, 4.26], "longitudinal_sound_speed_km_per_s": 5.42, "transverse_sound_speed_km_per_s": 2.99, "mean_sound_speed_km_per_s": 3.34, "debye_temperature_K": 420, "minimum_lattice_thermal_conductivity_W_per_m_K": 1.1}, "measured": ["Measured on La2Si2O7 (type G (pseudo-orthorhombic, P21/n), P21/c): density 4.71 g/cm³ (powder, X-ray density).", "Measured on La2Si2O7 (monoclinic, P21/c): density 4.85 g/cm³."], "ground_state": {"method": "r²SCAN", "program": "dft", "energy_above_hull_meV_per_atom": 0, "magnetic_order": "none"}, "run_times": {"this_property": ["r²SCAN relaxation in a fixed cell for the elastic constants, 13 runs (44 atoms, 36 k-points): from 36 s (3 steps) to 5.1 min (7 steps) on 16 vCPUs, summing to 29 min."]}}